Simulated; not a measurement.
{"formula": "AgAuGa", "space_group": "P-6m2", "property": "plasma frequency and Fermi velocity", "method": {"name": "r²SCAN", "program": "The DFT code and BoltzTraP2 26.3.1", "known_error": "In our tests on 28 metals, its plasma frequencies missed the measured ones by 13% in the median and were mostly too high, most of all in the magnets Fe and FeSn, at 1.7 and 2.6 times the measured."}, "notes": ["BoltzTraP2 interpolated the bands from 324 irreducible k-points. The sums over the Fermi surface are at 300 K, without spin–orbit coupling. The plasma frequency is Drude's, unscreened. All electrons are taken to have one mean free path λ, which isn't calculated. Correlations that make electrons heavier are left out."], "structure": {"cell": {"a": 4.492, "c": 2.952}, "sites": [["Ag", "1a", 0, 0, 0], ["Au", "1d", "1/3", "2/3", 0.5], ["Ga", "1f", "2/3", "1/3", 0.5]], "relaxed_in": "r²SCAN", "starting_structure": "a calculated one from the Alexandria database"}, "values": {"plasma_frequency_eV": 7.19, "rms_fermi_velocity_1e5_m_per_s": 10.3, "resistivity_times_mean_free_path_1e-16_ohm_m2": 11.0, "lowest_plasma_frequency_eV": 6.14, "highest_plasma_frequency_eV": 7.66, "resistivity_times_mean_free_path_along_best_axis_1e-16_ohm_m2": 10.2, "resistivity_times_mean_free_path_along_worst_axis_1e-16_ohm_m2": 13.0}, "ground_state": {"method": "r²SCAN", "program": "dft", "energy_above_hull_meV_per_atom": 54, "magnetic_order": "none"}, "notes_on_the_results": {"notes": ["The plasma frequency is 7.66 eV in the ab plane and 6.14 along c, with a root mean square of 7.19. On their own k-mesh, these sums have 0.32 states per eV and atom at the Fermi level.", "The resistivity times λ is 10.2 × 10⁻¹⁶ Ω m² in the ab plane and 13.0 along c, with a harmonic mean of 11.0."]}, "run_times": {"this_property": ["r²SCAN single point with band energies, 3 runs (3 atoms, 1,053 k-points): from 11 s (bands at 144 k-points) to 13 s (bands at 320 k-points) on 4 vCPUs (AMD EPYC), summing to 36 s.", "BoltzTraP2, band interpolation and Boltzmann transport, 2 runs (3 atoms): 8 s (3 bands, 144 irreducible k-points) and 8 s (4 bands, 324 irreducible k-points) on 4 vCPUs (Intel Xeon).", "Together these used 3.5 vCPU-minutes."]}}